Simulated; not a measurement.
{"series": "CH3C(CH3)NCCH3* → CH3C(CH3)N* + CH3C*, on the clean faces of conductors", "what_changes": "the face", "about": "These values are gathered from the members' own records, and the series may have further members that aren't given here. A pair of members is compared in the methods that have both. The methods disagree on it if two put it in opposite orders, each by more than any stated margin, and it's otherwise too close to tell if one is within that margin. Signs are counted likewise. A percentage is null where the mean size is within the margin. Agreement between methods doesn't show that they're right.", "quantities": [{"quantity": "the reaction's energy, in eV", "methods_and_checks": ["Plane-wave PAW DFT. rev-vdW-DF2 made the structures and vibrations, from starts that learned potentials proposed, and r²SCAN+rVV10, optB88-vdW and RPBE are single points on those structures. optB88-vdW is close kin to rev-vdW-DF2, so their agreement shows little, and RPBE has no dispersion, so it binds large fragments too weakly. A star marks what is adsorbed. Each fragment is alone in its cell on a clean face, where a film that grows is crowded and rough. Energies are electronic, with no zero-point energy unless they say so. Against 9 binding energies of H, O and small molecules on Ru, Rh and Ir, derived from measurements, the mean absolute error was 0.33 eV (29% of the mean size) in rev-vdW-DF2, 0.49 (43%) in r²SCAN+rVV10, 0.33 (29%) in optB88-vdW and 0.29 (25%) in RPBE. In rev-vdW-DF2, all of them were too strong. RPBE's error is mostly that of NH₃ and two alkanes, which it binds too weakly or not at all. In rev-vdW-DF2, 7 differences between them of over 0.2 eV (0.61 on average) were 25% off, and 100% had the right sign. So rev-vdW-DF2 missed our pass mark (0.2 eV and 25%, with differences under 50% off and 85% right in sign). Trends between faces are barely tested. No measured case had a halogen, a precursor or a large ligand, or was on Mo or a compound."], "members": [{"member": "NiAl(100)", "rev-vdW-DF2": -0.93, "r²SCAN+rVV10": -1.08, "optB88-vdW": -0.99, "RPBE": -1.37}, {"member": "Ni₂Al₃(10-11)", "rev-vdW-DF2": -1.46, "r²SCAN+rVV10": -1.76, "optB88-vdW": -1.5, "RPBE": -1.35}], "agreement": {"margin": 0.05, "all methods but RPBE": {"on_each_member's_sign": {"agree": 2, "disagree": 0}, "on_each_pair's_order": {"agree": 1, "disagree": 0}}, "all methods": {"on_each_member's_sign": {"agree": 2, "disagree": 0}, "on_each_pair's_order": {"agree": 0, "disagree": 0, "too_close_to_tell": 1}}, "r²SCAN+rVV10 against rev-vdW-DF2": {"on_each_member's_sign": {"agree": 2, "disagree": 0}, "on_each_pair's_order": {"agree": 1, "disagree": 0}, "mean_difference": -0.225, "mean_absolute_difference_as_percent_of_the_mean_size": 18.8, "mean_absolute_difference_in_changes_between_members_as_percent_of_their_mean_size": 28.3}, "optB88-vdW against rev-vdW-DF2": {"on_each_member's_sign": {"agree": 2, "disagree": 0}, "on_each_pair's_order": {"agree": 1, "disagree": 0}, "mean_difference": -0.05, "mean_absolute_difference_as_percent_of_the_mean_size": 4.2, "mean_absolute_difference_in_changes_between_members_as_percent_of_their_mean_size": 3.8}, "RPBE against rev-vdW-DF2": {"on_each_member's_sign": {"agree": 2, "disagree": 0}, "on_each_pair's_order": {"agree": 0, "disagree": 0, "too_close_to_tell": 1}, "mean_difference": -0.165, "mean_absolute_difference_as_percent_of_the_mean_size": 23.0, "mean_absolute_difference_in_changes_between_members_as_percent_of_their_mean_size": 103.8}}}, {"quantity": "the barrier, as the rise from the reactants to the highest of them, the top and the products, in eV", "methods_and_checks": ["Plane-wave PAW DFT. rev-vdW-DF2 made the structures and vibrations, from starts that learned potentials proposed, and r²SCAN+rVV10, optB88-vdW and RPBE are single points on those structures. optB88-vdW is close kin to rev-vdW-DF2, so their agreement shows little, and RPBE has no dispersion, so it binds large fragments too weakly. A star marks what is adsorbed. Each fragment is alone in its cell on a clean face, where a film that grows is crowded and rough. Energies are electronic, with no zero-point energy unless they say so. Against 15 barriers of small molecules on Ru, Rh, Ir and NiAl, derived from measurements (three are those of functionals that match molecular beams, one of them RPBE), the mean absolute error was 0.41 eV (46% of the mean size) in rev-vdW-DF2, 0.50 (55%) in r²SCAN+rVV10, 0.35 (39%) in optB88-vdW and 0.16 (18%) in RPBE. On average rev-vdW-DF2 put the 7 from the gas 0.56 eV (77%) too low, the 5 splittings on the surface 0.29 eV (31%) too low and the 3 recombinations 0.28 eV (22%) too high. In rev-vdW-DF2, 29 differences between them of over 0.2 eV (0.87 on average) were 58% off, and 86% had the right sign. So rev-vdW-DF2 missed our pass mark (0.2 eV and 25%, with differences under 50% off and 85% right in sign). RPBE met it. Trends between faces are barely tested. No measured case had a halogen, a precursor or a large ligand, or was on Mo or a silicide."], "members": [{"member": "NiAl(100)", "note": "The top has a force of 0.41 eV/Å in the run that gave its energy.", "rev-vdW-DF2": 0.77, "r²SCAN+rVV10": 0.55, "optB88-vdW": 0.72, "RPBE": 0.62}, {"member": "Ni₂Al₃(10-11)", "rev-vdW-DF2": 1.07, "r²SCAN+rVV10": 0.89, "optB88-vdW": 1.01, "RPBE": 1.14}], "agreement": {"margin": 0.05, "all methods but RPBE": {"on_each_member's_sign": {"agree": 2, "disagree": 0}, "on_each_pair's_order": {"agree": 1, "disagree": 0}}, "all methods": {"on_each_member's_sign": {"agree": 2, "disagree": 0}, "on_each_pair's_order": {"agree": 1, "disagree": 0}}, "r²SCAN+rVV10 against rev-vdW-DF2": {"on_each_member's_sign": {"agree": 2, "disagree": 0}, "on_each_pair's_order": {"agree": 1, "disagree": 0}, "mean_difference": -0.2, "mean_absolute_difference_as_percent_of_the_mean_size": 21.7, "mean_absolute_difference_in_changes_between_members_as_percent_of_their_mean_size": 13.3}, "optB88-vdW against rev-vdW-DF2": {"on_each_member's_sign": {"agree": 2, "disagree": 0}, "on_each_pair's_order": {"agree": 1, "disagree": 0}, "mean_difference": -0.055, "mean_absolute_difference_as_percent_of_the_mean_size": 6.0, "mean_absolute_difference_in_changes_between_members_as_percent_of_their_mean_size": 3.3}, "RPBE against rev-vdW-DF2": {"on_each_member's_sign": {"agree": 2, "disagree": 0}, "on_each_pair's_order": {"agree": 1, "disagree": 0}, "mean_difference": -0.04, "mean_absolute_difference_as_percent_of_the_mean_size": 12.0, "mean_absolute_difference_in_changes_between_members_as_percent_of_their_mean_size": 73.3}}}]}